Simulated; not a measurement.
{"defect": "interstitial Zn", "place": "0.2 Å into the amorphous HfO₂ from interface 2, amorphous In₃GaZn₂O₈ over amorphous HfO₂", "stack": "amorphous HfO₂ on amorphous In₃GaZn₂O₈", "series": ["interstitial Zn in a stack of amorphous HfO₂ on amorphous In₃GaZn₂O₈, by its depth at interface 2, amorphous In₃GaZn₂O₈ over amorphous HfO₂"], "model": "The clean cell has 260 atoms and is 11.0 × 11.0 Å in the plane. It repeats 14 Å of amorphous In₃GaZn₂O₈ and 12 Å of amorphous HfO₂, with no vacuum. The periodic stack has 14 Å of amorphous In₃GaZn₂O₈ and 12 Å of amorphous HfO₂, with two abrupt interfaces and no hydrogen. Both glasses were melted and quenched together, with walls to keep their cations from mixing, on the learned potential NEP89, and then annealed on the learned potential PET-MAD, while a restraint kept the layers from polarising along the normal. This one was chosen from 8 that r²SCAN relaxed, by their energies, gaps, built-in fields and odd coordinations. It was quenched as InGaZnO₄, and In then replaced half of the Ga, evenly in depth and on the sites with more neighbours. r²SCAN aged it by keeping whichever of 812 local disturbances lowered it, and relaxed its atoms and its period at a fixed area. The glass rearranged on that replacement, with atoms moving by up to 2.3 Å, so a site may have other neighbours than in the InGaZnO₄ stack. The disorder of so small a cell leaves a built-in field of about 0.4 V/nm in the amorphous In₃GaZn₂O₈, in r²SCAN. It is one model of many possible local structures.", "method": "Plane-wave PAW DFT in our DFT code, with waves that fade out about a cutoff of 510 eV and end at 561, the one k-point (¼, ¼, ¼) and 0.01 eV of Gaussian smearing. The meta-GGA r²SCAN and the screened hybrid HSE06 each relaxed all the atoms, at a fixed lattice. The learned potential PET-MAD, which knows no charge, relaxed 72 starts near this site and proposed 25 forms. Rough neutral single points, and then the relaxed states' orbitals, suggested which charges could be stable with the Fermi level between about -0.2 and 3.9 eV on HSE06's scale below. No charge past ±4 was tried, nor past ±2 in a cell that differs from the clean one only by an O atom or an added H. r²SCAN relaxed the likeliest forms, and some that were built by rule, with the charge +2, +1 or 0. In each charge that it held, it also relaxed any new form among the lowest two that another learned potential found from those forms and 32 or more distortions. That search had two rounds, whose starts and forms are counted together, repeats included. The second had more and other distortions, and handed up to twice as many forms to r²SCAN. HSE06 relaxed the lowest of them and further starts, with the charge +2 or +1. Each charge's lowest state was then solved again, in every functional, with a free spin and a search for lower electronic states. A charge counts only if it stays at the defect. Its periodic images are removed by this study's own solution of Komsa and Pasquarello's model, with a Gaussian charge and a fitted dipole between layers of calculated permittivity, lined up at the far atoms. As a check, HSE06 relaxed each state again in a cell of twice the area, without that search. A layer's band edges are calculated apart, in the same functional on a k-mesh, and lined up by the potential at its inner atoms. They are the bulk material's, and lack a thin layer's confinement, though a monolayer's are those of the lone sheet. A crystal's have r²SCAN's shift from spin–orbit coupling, which nothing else has, and a glass's lie in the tails of its bands. No energy has vibrations or temperature.", "known_errors": "Against 10 measured levels of dangling bonds at Si and SiC under SiO₂, HSE06 was 0.58 eV off on average (28% of the gap). That failed our check, as it did no better between like cases than predicting no change. On Si its +1/0 levels were on average 0.31 eV too low (28%), and its 0/−1 levels 0.13 eV too high (12%). On SiC those of a C adatom over a second-layer C, which may not be the measured centre, were 2.01 eV too high (62%). Against 46 measured levels of main-group defects in bulk crystals, placed in the middle of such stacks' channels, HSE06 gave a value for 43, and was 0.13 eV off on average (7% of the gap). That missed our marks, but beat predicting no change between like cases. Against 24 measured levels of transition metals placed likewise, HSE06 was 0.18 eV off on average (13% of the gap). That passed our check. Against 9 measured levels in insulators, which are less surely assigned, HSE06 gave a value for 7, and was 0.54 eV off on average (8% of the insulator's calculated gap), mostly too low. That missed our marks, but beat predicting no change between like cases. Against 36 measured valence offsets at insulators, HSE06 was 0.73 eV off on average (36% of their size), mostly too low. That missed our marks, but beat predicting no change between like cases. HSE06's isotropic hyperfine couplings were a median of 22% from 9 measured ones. That missed our marks, but beat predicting no change between like cases. A 4×4 k-mesh moved r²SCAN's formation energies of seven defects by up to 0.03 eV (about 1%) in a stack on Si that is 12 Å wide, and a Si vacancy's by 0.18 eV (about 5%) in one of 11 Å. The search for forms had one round unless the method says two, and it can miss a lower one, above all in a glass. After one round, a harder search put some charge over 0.1 eV lower in r²SCAN in 18 of 70 random defects, by 0.55 eV on average (19% of those formation energies) and up to 1.3. After two, a third round did so in 8 of 50 others, by 0.47 eV on average (23% of those formation energies) and up to 1.0. A state with fewer than two unpaired electrons had our DFT code's light search for lower electronic states, and its standard one lowered none of 180 such states. In 139 defects, VASP's r²SCAN levels on the same structures differed by 0.02 eV on average (0.8% of the first layer's HSE06 gap).", "notes": ["None of the other charges that were tried gave HSE06 a deep level in that range. This cell can't show a shallow level.", "The defect may have further levels in its own layer's wider gap, since a charge whose orbital lies in the bands of amorphous In₃GaZn₂O₈ can't be kept on it here."], "conventions": "Edges, levels and orbitals count from each functional's own valence edge of amorphous In₃GaZn₂O₈, where that layer comes nearest to the defect. A formation energy has the Fermi level there, and exchanges atoms with hcp Zn. A solid element has its r²SCAN structure, a dense k-mesh, and no spin unless it's Cr, Mn, Fe, Co or Ni. A hybrid's energy for a metal is a doubtful zero, as the program often warned there of an unstable state, and its search lowered Co and Ni by 0.1 to 0.3 eV an atom. Atoms keep their numbers in the clean stack. The near atoms' places count from the defect's centre, with z across the layers. Each is at its periodic image nearest that, so a bond may cross the cell's edge. An IAO charge is an atom's charge in our DFT code's intrinsic atomic orbitals.", "band_edges_eV": {"HSE06": {"amorphous In₃GaZn₂O₈": {"valence": 0.0, "conduction": 2.26}, "amorphous HfO₂": {"valence": 0.04, "conduction": 5.59}}, "HISS": {"amorphous In₃GaZn₂O₈": {"valence": 0.0, "conduction": 3.19}, "amorphous HfO₂": {"valence": 0.04, "conduction": 6.4}}, "TASK": {"amorphous In₃GaZn₂O₈": {"valence": 0.0, "conduction": 2.07}, "amorphous HfO₂": {"valence": -0.14, "conduction": 5.17}}, "r²SCAN": {"amorphous In₃GaZn₂O₈": {"valence": 0.0, "conduction": 1.18}, "amorphous HfO₂": {"valence": -0.07, "conduction": 4.38}}}, "lowest held charges as the Fermi level rises through the gap of amorphous In₃GaZn₂O₈": {"HSE06": ["+2"], "HISS": ["+2"], "TASK": ["+2"], "r²SCAN": ["+2"]}, "charge_states": [{"charge": "+2", "formation_energy_eV": {"HSE06": -4.39, "HISS": -5.53, "r²SCAN": -2.84}, "in_HSE06": {"net_spin_moment_mu_B": 0, "atoms": [{"atom": "Zn261", "bonds_angstrom": {"O86": 1.903, "O233": 2.011, "O98": 2.121, "O74": 2.142}, "bond_angles_degrees": [78.1, 82.4, 104.8, 109.1, 122.1, 141.4], "iao_charge": 1.56}, {"atom": "O86", "bonds_angstrom": {"Zn261": 1.903, "Hf157": 1.993, "Hf169": 2.055}, "bond_angles_degrees": [106.1, 106.2, 143.1], "iao_charge": -0.9, "iao_charge_in_the_clean_stack": -0.78}, {"atom": "Hf148", "bonds_angstrom": {"O99": 1.941, "O216": 1.961, "O74": 2.078, "O98": 2.127, "O108": 2.283, "O94": 2.469}, "iao_charge": 1.49, "iao_charge_in_the_clean_stack": 1.54}, {"atom": "Hf159", "bonds_angstrom": {"O131": 2.026, "O64": 2.094, "O198": 2.098, "O129": 2.13, "O140": 2.149, "O217": 2.271}, "iao_charge": 1.57, "iao_charge_in_the_clean_stack": 1.59}, {"atom": "O199", "bonds_angstrom": {"Hf175": 2.05, "Hf180": 2.105, "Hf142": 2.33}, "bond_angles_degrees": [95.2, 129.4, 129.4], "iao_charge": -0.81, "iao_charge_in_the_clean_stack": -0.78}], "new_bonds_angstrom": {"O74–Zn261": 2.14, "O86–Zn261": 1.9, "O92–Hf180": 2.36, "O98–Zn261": 2.12, "Hf142–O199": 2.33, "O233–Zn261": 2.01}, "broken_bonds_angstrom": {"O86–Hf148": 2.98, "Hf159–O199": 3.72}, "largest_move_of_a_host_atom_angstrom": {"within 5 Å": 0.73, "beyond": 1.22}, "included_correction_for_periodic_images_eV": 0.15, "near_atoms_angstrom": {"Zn261": [0.0, 0.0, 0.0], "O86": [0.78, 0.77, -1.55], "O233": [-1.12, 1.39, 0.93], "O98": [2.07, -0.23, 0.4], "O74": [0.12, -2.11, -0.32], "O133": [-0.06, -0.96, 2.12], "O224": [-1.93, -0.01, -1.53], "Ga7": [-1.26, -2.0, 1.0], "O107": [-2.55, -0.63, 1.12], "Ga10": [-1.2, 0.46, 2.6], "Hf148": [2.07, -1.85, -0.98], "O62": [1.58, 2.35, 0.86], "In38": [1.79, 0.59, 2.31], "Hf157": [-0.71, 1.09, -2.83], "Hf169": [2.62, 1.48, -0.97], "Hf152": [-2.96, 1.22, -0.15], "In31": [-0.19, 3.26, 0.28], "O216": [2.09, -1.79, -2.94], "O94": [3.82, -0.18, -1.44], "O108": [1.33, -3.86, -1.77], "O99": [3.48, -2.89, -0.13], "Hf175": [2.1, 3.34, -3.86], "O131": [1.77, 0.76, -5.9], "O217": [1.03, 3.73, -5.75], "O140": [-0.45, 1.83, -6.75], "O199": [3.87, 3.72, -4.81], "Hf142": [-4.96, 3.69, -3.97], "Hf159": [1.59, 2.19, -7.32], "O198": [3.38, 1.43, -8.11], "O64": [2.72, 3.9, -7.73], "Hf180": [4.29, 5.08, -6.36], "O129": [0.61, 1.93, -9.2]}}, "change of HSE06's formation energy in a cell of twice the area, eV": -0.01, "higher_forms_without_the_electronic_search": {"HSE06": [{"eV_higher": 0.19, "net_spin_moment_mu_B": 0, "new_bonds_angstrom": {"Zn43–O245": 2.24, "O62–Zn261": 2.18, "O86–Zn261": 1.9, "O98–Zn261": 2.14, "O133–Zn261": 2.04, "O233–Zn261": 2.04}, "broken_bonds_angstrom": {"In38–O62": 2.69, "Zn43–O133": 3.39}}], "r²SCAN": [{"eV_higher": 0.16, "net_spin_moment_mu_B": 0, "new_bonds_angstrom": {"Zn43–O245": 2.19, "O62–Zn261": 2.16, "O86–Zn261": 1.9, "O98–Zn261": 2.16, "O133–Zn261": 2.04, "O233–Zn261": 2.05}, "broken_bonds_angstrom": {"Ga10–O107": 2.54, "In32–O233": 2.85, "In38–O62": 2.66, "Zn43–O133": 3.43}}, {"eV_higher": 0.63, "net_spin_moment_mu_B": 0, "new_bonds_angstrom": {"Ga7–O81": 1.85, "Zn43–O245": 2.03, "Zn53–O67": 2.07, "Zn54–O122": 2.21, "O74–Zn261": 2.01, "O86–Zn261": 2.11, "O92–Hf180": 2.41, "O99–Hf162": 2.44, "O107–Zn261": 2.08, "O133–Zn261": 2.17, "Hf142–O199": 2.34, "O224–Zn261": 2.04}, "broken_bonds_angstrom": {"Ga7–O107": 3.47, "Ga7–O225": 3.31, "Zn43–O133": 3.64, "Zn53–O99": 2.66, "Zn54–O81": 3.09, "O86–Hf148": 2.85, "Hf159–O199": 3.67}}]}}], "charges_tried_and_not_held": {"HSE06": {"+1": "an electron lay in the stack's own empty states, wholly or in part"}, "r²SCAN": {"+1": "an electron lay in the stack's own empty states, wholly or in part", "0": "an electron lay in the stack's own empty states, wholly or in part"}}, "agreement_of_the_functionals": {"formation_energies_of_one_sign": "1 of 1"}, "run_times": ["r²SCAN relaxation in our DFT code, 7 runs (260 to 261 atoms): 135 to 548 s each on 16 vCPUs (AMD EPYC, Intel Xeon).", "search of the defect's forms with the learned potential PET-MAD, 2 runs (261 atoms): 434 to 463 s each on 16 vCPUs (AMD EPYC).", "r²SCAN single point with a search for lower states in our DFT code, 2 runs (260 to 261 atoms): 209 to 369 s each on 32 vCPUs (AMD EPYC, AMD EPYC 9755).", "r²SCAN rough single points on the proposed forms in our DFT code, 7 runs (261 atoms): 53 to 448 s each on 16 vCPUs (AMD EPYC, Intel Xeon).", "relaxations with a learned potential, and not DFT, 2 runs (261 atoms): 8 to 16 s each on one shared H100.", "HSE06 relaxation in our DFT code (260 atoms): 35 s on one H200.", "HSE06 single point with a search for lower states in our DFT code (260 atoms): 1,199 s on 32 vCPUs (AMD EPYC).", "HSE06 relaxation in our DFT code, 5 runs (261 to 521 atoms): 24 to 75 s each on one H100.", "HSE06 single point with a search for lower states in our DFT code (261 atoms): 64 s on one H100.", "HISS single point with a search for lower states in our DFT code (261 atoms): 83 s on one H100.", "HISS single point with a search for lower states in our DFT code (260 atoms): 1,479 s on 32 vCPUs (AMD EPYC).", "TASK single point with a search for lower states in our DFT code (261 atoms): 19 s on one H100.", "TASK single point with a search for lower states in our DFT code (260 atoms): 177 s on 32 vCPUs (AMD EPYC).", "r²SCAN relaxation in our DFT code (260 atoms): 16 s on one H100."]}